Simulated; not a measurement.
{"formula": "Sr2CaBN3", "space_group": "P4/mmm", "property": "self-trapping of a carrier as a small polaron", "of": {"carrier": "hole"}, "method": {"name": "r²SCAN supercell at one k-point, searched from several distortions in PBEsol, with the carrier's self-interaction avoided by taking its energy from an orbital of the distorted, neutral cell and its forces from a run with a twentieth of it", "program": "VASP 6.6.1, with our DFT code for the permittivities", "known_error": "In 34 cases in oxides and halides, of which only three were free holes, it agreed with measurement on whether a carrier traps itself."}, "notes": ["A starting distortion around a single atom was calculated for N, and for no other element.", "Only a few of the crystal's bonds and sites were distorted, so a trap elsewhere isn't ruled out.", "The remaining notes are on the crystal's structure and ground state.", "The gap in r²SCAN is typically 20 to 30% too narrow, by our tests."], "values": {"trapping_energy_eV": 0.0}, "structure": {"cell": {"a": 3.716, "c": 8.379}, "sites": [["Sr", "2g", 0, 0, 0.2849], ["Ca", "1c", 0.5, 0.5, 0], ["B", "1d", 0.5, 0.5, 0.5], ["N", "1a", 0, 0, 0], ["N", "2h", 0.5, 0.5, 0.3392]], "relaxed_in": "r²SCAN", "starting_structure": "a calculated one, made by putting other elements into a structure from the Materials Project or the Crystallography Open Database and relaxing it with the learned potential PET-OMat"}, "ground_state": {"method": "r²SCAN", "program": "our DFT code", "energy_above_hull_meV_per_atom": 18, "magnetic_order": "none"}, "notes_on_the_results": {"notes": ["The supercell has 56 atoms, and its images lie 10.5 Å apart. In that cell, at one mean-value k-point, away from Γ, VASP relaxed two starting distortions with PBEsol, in which none bound the hole, and then the likeliest of them with r²SCAN. In r²SCAN, at that k-point, the undistorted cell's highest filled orbital is 88% on N, 6% on Sr and 6% on Ca, counting only what lies within spheres about the atoms.", "No self-trapped hole was found. From the likeliest starting structure it spread too far to count as localised in both functionals, even when the forces that it exerts on the atoms were artificially increased. So the trapping energy is given as 0. A large polaron, wider than the cell, isn't ruled out."]}, "run_times": {"this_property": ["Our DFT code, r²SCAN single point (7 atoms, 72 k-points): 5 s on 4 vCPUs (AMD EPYC).", "Our DFT code, r²SCAN DFPT Γ-point phonons, permittivity and Born charges with their ground state (7 atoms, 196 k-points, further k-points of its own for the field's response): 16 s on 16 vCPUs (AMD EPYC).", "Our DFT code, r²SCAN DFPT Γ-point phonons with their ground state (7 atoms, 768 k-points): 27 s on 16 vCPUs (AMD EPYC).", "pydefect, finite-size charge corrections: 4 s on 4 vCPUs (AMD EPYC)."]}}